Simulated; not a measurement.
{"series": "exchange with a surface group, as the crystal changes (reaction: Si₂H₆(g) + H* → SiH₃* + SiH₄(g); face: (001)-2×1; cover of the other sites: H; strain: that of growth on Si; at a surface Si atom)", "what_changes": "the crystal", "about": "These values are gathered from the members' own records, and the series may have further members that aren't given here. A pair of members is compared in the methods that have both. The methods disagree on it if two put it in opposite orders, each by more than any stated margin, and it's otherwise too close to tell if one is within that margin. Signs are counted likewise. A percentage is null where the mean size is within the margin. Agreement between methods doesn't show that they're right.", "quantities": [{"quantity": "the barrier from the lowest earlier minimum on the surface to the saddle, in eV", "methods_and_checks": ["Plane-wave PAW DFT on slabs in the DFT code, with no zero-point terms. A learned potential proposed the structures, r²SCAN+rVV10 converged them, and any other method is a single point on those. This sort of step hasn't been checked against measurements. Where 17 of our saddles' energies from the gas were set against experiments, mostly for small molecules on silicon and metals, r²SCAN+rVV10 was off by 0.38 eV on average (70% of their mean size), and too low in 16. On the same structures the error was 0.30 eV (55%) in rev-vdW-DF2, 0.28 eV (51%) in RPBE. RPBE has no dispersion term, so can put a state that dispersion binds, as it does a large adsorbed molecule, far too high. The methods' agreement is therefore also counted without it. A value “on a cluster” is a hybrid's on the slab, corrected to the named method on a cluster that is cut from it, and so isn't independent of that hybrid's."], "members": [{"member": "Si", "r²SCAN+rVV10": 1.87, "CCSD(T) on a cluster": 2.03, "HSE06-D3(BJ)": 1.88, "rev-vdW-DF2": 1.76, "RPBE": 1.55, "ωB97M-V": 1.92}, {"member": "Si₀.₅Ge₀.₅", "r²SCAN+rVV10": 1.86, "CCSD(T) on a cluster": 2.02, "HSE06-D3(BJ)": 1.88, "rev-vdW-DF2": 1.74, "RPBE": 1.53, "ωB97M-V": 1.91}, {"member": "Si₀.₇₅Ge₀.₂₅", "r²SCAN+rVV10": 1.87, "CCSD(T) on a cluster": 2.04, "HSE06-D3(BJ)": 1.9, "rev-vdW-DF2": 1.77, "RPBE": 1.54, "ωB97M-V": 1.94}], "agreement": {"margin": 0.03, "all methods but CCSD(T) on a cluster and RPBE": {"on_each_member's_sign": {"agree": 3, "disagree": 0}, "on_each_pair's_order": {"agree": 0, "disagree": 0, "too_close_to_tell": 3}}, "all methods": {"on_each_member's_sign": {"agree": 3, "disagree": 0}, "on_each_pair's_order": {"agree": 0, "disagree": 0, "too_close_to_tell": 3}}, "HSE06-D3(BJ) against r²SCAN+rVV10": {"on_each_member's_sign": {"agree": 3, "disagree": 0}, "on_each_pair's_order": {"agree": 0, "disagree": 0, "too_close_to_tell": 3}, "mean_difference": 0.02, "mean_absolute_difference_as_percent_of_the_mean_size": 1.1, "mean_absolute_difference_in_changes_between_members_as_percent_of_their_mean_size": null}, "rev-vdW-DF2 against r²SCAN+rVV10": {"on_each_member's_sign": {"agree": 3, "disagree": 0}, "on_each_pair's_order": {"agree": 0, "disagree": 0, "too_close_to_tell": 3}, "mean_difference": -0.11, "mean_absolute_difference_as_percent_of_the_mean_size": 5.9, "mean_absolute_difference_in_changes_between_members_as_percent_of_their_mean_size": null}, "ωB97M-V against r²SCAN+rVV10": {"on_each_member's_sign": {"agree": 3, "disagree": 0}, "on_each_pair's_order": {"agree": 0, "disagree": 0, "too_close_to_tell": 3}, "mean_difference": 0.0567, "mean_absolute_difference_as_percent_of_the_mean_size": 3.0, "mean_absolute_difference_in_changes_between_members_as_percent_of_their_mean_size": null}, "CCSD(T) on a cluster against r²SCAN+rVV10": {"on_each_member's_sign": {"agree": 3, "disagree": 0}, "on_each_pair's_order": {"agree": 0, "disagree": 0, "too_close_to_tell": 3}, "mean_difference": 0.163, "mean_absolute_difference_as_percent_of_the_mean_size": 8.7, "mean_absolute_difference_in_changes_between_members_as_percent_of_their_mean_size": null}, "RPBE against r²SCAN+rVV10": {"on_each_member's_sign": {"agree": 3, "disagree": 0}, "on_each_pair's_order": {"agree": 0, "disagree": 0, "too_close_to_tell": 3}, "mean_difference": -0.327, "mean_absolute_difference_as_percent_of_the_mean_size": 17.5, "mean_absolute_difference_in_changes_between_members_as_percent_of_their_mean_size": null}}}, {"quantity": "the largest rise on the whole way from the reactants to the products, any desorption included, in eV", "methods_and_checks": ["Plane-wave PAW DFT on slabs in the DFT code, with no zero-point terms. A learned potential proposed the structures, r²SCAN+rVV10 converged them, and any other method is a single point on those. This sort of step hasn't been checked against measurements. Where 17 of our saddles' energies from the gas were set against experiments, mostly for small molecules on silicon and metals, r²SCAN+rVV10 was off by 0.38 eV on average (70% of their mean size), and too low in 16. On the same structures the error was 0.30 eV (55%) in rev-vdW-DF2, 0.28 eV (51%) in RPBE. RPBE has no dispersion term, so can put a state that dispersion binds, as it does a large adsorbed molecule, far too high. The methods' agreement is therefore also counted without it. A value “on a cluster” is a hybrid's on the slab, corrected to the named method on a cluster that is cut from it, and so isn't independent of that hybrid's."], "members": [{"member": "Si", "r²SCAN+rVV10": 1.87, "CCSD(T) on a cluster": 2.03, "HSE06-D3(BJ)": 1.88, "rev-vdW-DF2": 1.76, "RPBE": 1.94, "ωB97M-V": 1.92}, {"member": "Si₀.₅Ge₀.₅", "r²SCAN+rVV10": 1.86, "CCSD(T) on a cluster": 2.02, "HSE06-D3(BJ)": 1.88, "rev-vdW-DF2": 1.74, "RPBE": 1.92, "ωB97M-V": 1.91}, {"member": "Si₀.₇₅Ge₀.₂₅", "r²SCAN+rVV10": 1.87, "CCSD(T) on a cluster": 2.04, "HSE06-D3(BJ)": 1.9, "rev-vdW-DF2": 1.77, "RPBE": 1.93, "ωB97M-V": 1.94}], "agreement": {"margin": 0.03, "all methods but CCSD(T) on a cluster and RPBE": {"on_each_member's_sign": {"agree": 3, "disagree": 0}, "on_each_pair's_order": {"agree": 0, "disagree": 0, "too_close_to_tell": 3}}, "all methods": {"on_each_member's_sign": {"agree": 3, "disagree": 0}, "on_each_pair's_order": {"agree": 0, "disagree": 0, "too_close_to_tell": 3}}, "HSE06-D3(BJ) against r²SCAN+rVV10": {"on_each_member's_sign": {"agree": 3, "disagree": 0}, "on_each_pair's_order": {"agree": 0, "disagree": 0, "too_close_to_tell": 3}, "mean_difference": 0.02, "mean_absolute_difference_as_percent_of_the_mean_size": 1.1, "mean_absolute_difference_in_changes_between_members_as_percent_of_their_mean_size": null}, "rev-vdW-DF2 against r²SCAN+rVV10": {"on_each_member's_sign": {"agree": 3, "disagree": 0}, "on_each_pair's_order": {"agree": 0, "disagree": 0, "too_close_to_tell": 3}, "mean_difference": -0.11, "mean_absolute_difference_as_percent_of_the_mean_size": 5.9, "mean_absolute_difference_in_changes_between_members_as_percent_of_their_mean_size": null}, "ωB97M-V against r²SCAN+rVV10": {"on_each_member's_sign": {"agree": 3, "disagree": 0}, "on_each_pair's_order": {"agree": 0, "disagree": 0, "too_close_to_tell": 3}, "mean_difference": 0.0567, "mean_absolute_difference_as_percent_of_the_mean_size": 3.0, "mean_absolute_difference_in_changes_between_members_as_percent_of_their_mean_size": null}, "CCSD(T) on a cluster against r²SCAN+rVV10": {"on_each_member's_sign": {"agree": 3, "disagree": 0}, "on_each_pair's_order": {"agree": 0, "disagree": 0, "too_close_to_tell": 3}, "mean_difference": 0.163, "mean_absolute_difference_as_percent_of_the_mean_size": 8.7, "mean_absolute_difference_in_changes_between_members_as_percent_of_their_mean_size": null}, "RPBE against r²SCAN+rVV10": {"on_each_member's_sign": {"agree": 3, "disagree": 0}, "on_each_pair's_order": {"agree": 0, "disagree": 0, "too_close_to_tell": 3}, "mean_difference": 0.0633, "mean_absolute_difference_as_percent_of_the_mean_size": 3.4, "mean_absolute_difference_in_changes_between_members_as_percent_of_their_mean_size": null}}}, {"quantity": "the saddle's energy from the gas, in eV", "methods_and_checks": ["Plane-wave PAW DFT on slabs in the DFT code, with no zero-point terms. A learned potential proposed the structures, r²SCAN+rVV10 converged them, and any other method is a single point on those. This sort of step hasn't been checked against measurements. Where 17 of our saddles' energies from the gas were set against experiments, mostly for small molecules on silicon and metals, r²SCAN+rVV10 was off by 0.38 eV on average (70% of their mean size), and too low in 16. On the same structures the error was 0.30 eV (55%) in rev-vdW-DF2, 0.28 eV (51%) in RPBE. RPBE has no dispersion term, so can put a state that dispersion binds, as it does a large adsorbed molecule, far too high. The methods' agreement is therefore also counted without it. A value “on a cluster” is a hybrid's on the slab, corrected to the named method on a cluster that is cut from it, and so isn't independent of that hybrid's."], "members": [{"member": "Si", "r²SCAN+rVV10": 1.53, "CCSD(T) on a cluster": 1.55, "HSE06-D3(BJ)": 1.35, "rev-vdW-DF2": 1.41, "RPBE": 1.94, "ωB97M-V": 1.43}, {"member": "Si₀.₅Ge₀.₅", "r²SCAN+rVV10": 1.51, "CCSD(T) on a cluster": 1.54, "HSE06-D3(BJ)": 1.32, "rev-vdW-DF2": 1.39, "RPBE": 1.92, "ωB97M-V": 1.41}, {"member": "Si₀.₇₅Ge₀.₂₅", "r²SCAN+rVV10": 1.52, "CCSD(T) on a cluster": 1.56, "HSE06-D3(BJ)": 1.36, "rev-vdW-DF2": 1.41, "RPBE": 1.93, "ωB97M-V": 1.44}], "agreement": {"margin": 0.03, "all methods but CCSD(T) on a cluster and RPBE": {"on_each_member's_sign": {"agree": 3, "disagree": 0}, "on_each_pair's_order": {"agree": 0, "disagree": 0, "too_close_to_tell": 3}}, "all methods": {"on_each_member's_sign": {"agree": 3, "disagree": 0}, "on_each_pair's_order": {"agree": 0, "disagree": 0, "too_close_to_tell": 3}}, "HSE06-D3(BJ) against r²SCAN+rVV10": {"on_each_member's_sign": {"agree": 3, "disagree": 0}, "on_each_pair's_order": {"agree": 0, "disagree": 0, "too_close_to_tell": 3}, "mean_difference": -0.177, "mean_absolute_difference_as_percent_of_the_mean_size": 11.6, "mean_absolute_difference_in_changes_between_members_as_percent_of_their_mean_size": null}, "rev-vdW-DF2 against r²SCAN+rVV10": {"on_each_member's_sign": {"agree": 3, "disagree": 0}, "on_each_pair's_order": {"agree": 0, "disagree": 0, "too_close_to_tell": 3}, "mean_difference": -0.117, "mean_absolute_difference_as_percent_of_the_mean_size": 7.7, "mean_absolute_difference_in_changes_between_members_as_percent_of_their_mean_size": null}, "ωB97M-V against r²SCAN+rVV10": {"on_each_member's_sign": {"agree": 3, "disagree": 0}, "on_each_pair's_order": {"agree": 0, "disagree": 0, "too_close_to_tell": 3}, "mean_difference": -0.0933, "mean_absolute_difference_as_percent_of_the_mean_size": 6.1, "mean_absolute_difference_in_changes_between_members_as_percent_of_their_mean_size": null}, "CCSD(T) on a cluster against r²SCAN+rVV10": {"on_each_member's_sign": {"agree": 3, "disagree": 0}, "on_each_pair's_order": {"agree": 0, "disagree": 0, "too_close_to_tell": 3}, "mean_difference": 0.03, "mean_absolute_difference_as_percent_of_the_mean_size": 2.0, "mean_absolute_difference_in_changes_between_members_as_percent_of_their_mean_size": null}, "RPBE against r²SCAN+rVV10": {"on_each_member's_sign": {"agree": 3, "disagree": 0}, "on_each_pair's_order": {"agree": 0, "disagree": 0, "too_close_to_tell": 3}, "mean_difference": 0.41, "mean_absolute_difference_as_percent_of_the_mean_size": 27.0, "mean_absolute_difference_in_changes_between_members_as_percent_of_their_mean_size": null}}}, {"quantity": "the adsorption energy, in eV", "methods_and_checks": ["Plane-wave PAW DFT on slabs in the DFT code, with no zero-point terms. A learned potential proposed the structures, r²SCAN+rVV10 converged them, and any other method is a single point on those. This sort of step hasn't been checked against measurements. Where 17 of our saddles' energies from the gas were set against experiments, mostly for small molecules on silicon and metals, r²SCAN+rVV10 was off by 0.38 eV on average (70% of their mean size), and too low in 16. On the same structures the error was 0.30 eV (55%) in rev-vdW-DF2, 0.28 eV (51%) in RPBE. RPBE has no dispersion term, so can put a state that dispersion binds, as it does a large adsorbed molecule, far too high. The methods' agreement is therefore also counted without it. A value “on a cluster” is a hybrid's on the slab, corrected to the named method on a cluster that is cut from it, and so isn't independent of that hybrid's."], "members": [{"member": "Si", "r²SCAN+rVV10": -0.34, "CCSD(T) on a cluster": -0.47, "HSE06-D3(BJ)": -0.53, "rev-vdW-DF2": -0.35, "RPBE": 0.39, "ωB97M-V": -0.49}, {"member": "Si₀.₅Ge₀.₅", "r²SCAN+rVV10": -0.35, "CCSD(T) on a cluster": -0.48, "HSE06-D3(BJ)": -0.55, "rev-vdW-DF2": -0.35, "RPBE": 0.39, "ωB97M-V": -0.5}, {"member": "Si₀.₇₅Ge₀.₂₅", "r²SCAN+rVV10": -0.35, "CCSD(T) on a cluster": -0.48, "HSE06-D3(BJ)": -0.55, "rev-vdW-DF2": -0.35, "RPBE": 0.39, "ωB97M-V": -0.5}], "agreement": {"margin": 0.03, "all methods but CCSD(T) on a cluster and RPBE": {"on_each_member's_sign": {"agree": 3, "disagree": 0}, "on_each_pair's_order": {"agree": 0, "disagree": 0, "too_close_to_tell": 3}}, "all methods": {"on_each_member's_sign": {"agree": 0, "disagree": 3}, "on_each_pair's_order": {"agree": 0, "disagree": 0, "too_close_to_tell": 3}}, "HSE06-D3(BJ) against r²SCAN+rVV10": {"on_each_member's_sign": {"agree": 3, "disagree": 0}, "on_each_pair's_order": {"agree": 0, "disagree": 0, "too_close_to_tell": 3}, "mean_difference": -0.197, "mean_absolute_difference_as_percent_of_the_mean_size": 56.7, "mean_absolute_difference_in_changes_between_members_as_percent_of_their_mean_size": null}, "rev-vdW-DF2 against r²SCAN+rVV10": {"on_each_member's_sign": {"agree": 3, "disagree": 0}, "on_each_pair's_order": {"agree": 0, "disagree": 0, "too_close_to_tell": 3}, "mean_difference": -0.00333, "mean_absolute_difference_as_percent_of_the_mean_size": 1.0, "mean_absolute_difference_in_changes_between_members_as_percent_of_their_mean_size": null}, "ωB97M-V against r²SCAN+rVV10": {"on_each_member's_sign": {"agree": 3, "disagree": 0}, "on_each_pair's_order": {"agree": 0, "disagree": 0, "too_close_to_tell": 3}, "mean_difference": -0.15, "mean_absolute_difference_as_percent_of_the_mean_size": 43.3, "mean_absolute_difference_in_changes_between_members_as_percent_of_their_mean_size": null}, "CCSD(T) on a cluster against r²SCAN+rVV10": {"on_each_member's_sign": {"agree": 3, "disagree": 0}, "on_each_pair's_order": {"agree": 0, "disagree": 0, "too_close_to_tell": 3}, "mean_difference": -0.13, "mean_absolute_difference_as_percent_of_the_mean_size": 37.5, "mean_absolute_difference_in_changes_between_members_as_percent_of_their_mean_size": null}, "RPBE against r²SCAN+rVV10": {"on_each_member's_sign": {"agree": 0, "disagree": 3}, "on_each_pair's_order": {"agree": 0, "disagree": 0, "too_close_to_tell": 3}, "mean_difference": 0.737, "mean_absolute_difference_as_percent_of_the_mean_size": 212.5, "mean_absolute_difference_in_changes_between_members_as_percent_of_their_mean_size": null}}}, {"quantity": "the reaction energy, in eV", "methods_and_checks": ["Plane-wave PAW DFT on slabs in the DFT code, with no zero-point terms. A learned potential proposed the structures, r²SCAN+rVV10 converged them, and any other method is a single point on those. This sort of step hasn't been checked against measurements. Where 17 of our saddles' energies from the gas were set against experiments, mostly for small molecules on silicon and metals, r²SCAN+rVV10 was off by 0.38 eV on average (70% of their mean size), and too low in 16. On the same structures the error was 0.30 eV (55%) in rev-vdW-DF2, 0.28 eV (51%) in RPBE. RPBE has no dispersion term, so can put a state that dispersion binds, as it does a large adsorbed molecule, far too high. The methods' agreement is therefore also counted without it. A value “on a cluster” is a hybrid's on the slab, corrected to the named method on a cluster that is cut from it, and so isn't independent of that hybrid's."], "members": [{"member": "Si", "r²SCAN+rVV10": -0.29, "CCSD(T) on a cluster": -0.34, "HSE06-D3(BJ)": -0.39, "rev-vdW-DF2": -0.32, "RPBE": -0.11, "ωB97M-V": -0.33}, {"member": "Si₀.₅Ge₀.₅", "r²SCAN+rVV10": -0.3, "CCSD(T) on a cluster": -0.35, "HSE06-D3(BJ)": -0.4, "rev-vdW-DF2": -0.32, "RPBE": -0.11, "ωB97M-V": -0.33}, {"member": "Si₀.₇₅Ge₀.₂₅", "r²SCAN+rVV10": -0.29, "CCSD(T) on a cluster": -0.34, "HSE06-D3(BJ)": -0.4, "rev-vdW-DF2": -0.32, "RPBE": -0.11, "ωB97M-V": -0.33}], "agreement": {"margin": 0.03, "all methods but CCSD(T) on a cluster and RPBE": {"on_each_member's_sign": {"agree": 3, "disagree": 0}, "on_each_pair's_order": {"agree": 0, "disagree": 0, "too_close_to_tell": 3}}, "all methods": {"on_each_member's_sign": {"agree": 3, "disagree": 0}, "on_each_pair's_order": {"agree": 0, "disagree": 0, "too_close_to_tell": 3}}, "HSE06-D3(BJ) against r²SCAN+rVV10": {"on_each_member's_sign": {"agree": 3, "disagree": 0}, "on_each_pair's_order": {"agree": 0, "disagree": 0, "too_close_to_tell": 3}, "mean_difference": -0.103, "mean_absolute_difference_as_percent_of_the_mean_size": 35.2, "mean_absolute_difference_in_changes_between_members_as_percent_of_their_mean_size": null}, "rev-vdW-DF2 against r²SCAN+rVV10": {"on_each_member's_sign": {"agree": 3, "disagree": 0}, "on_each_pair's_order": {"agree": 0, "disagree": 0, "too_close_to_tell": 3}, "mean_difference": -0.0267, "mean_absolute_difference_as_percent_of_the_mean_size": 9.1, "mean_absolute_difference_in_changes_between_members_as_percent_of_their_mean_size": null}, "ωB97M-V against r²SCAN+rVV10": {"on_each_member's_sign": {"agree": 3, "disagree": 0}, "on_each_pair's_order": {"agree": 0, "disagree": 0, "too_close_to_tell": 3}, "mean_difference": -0.0367, "mean_absolute_difference_as_percent_of_the_mean_size": 12.5, "mean_absolute_difference_in_changes_between_members_as_percent_of_their_mean_size": null}, "CCSD(T) on a cluster against r²SCAN+rVV10": {"on_each_member's_sign": {"agree": 3, "disagree": 0}, "on_each_pair's_order": {"agree": 0, "disagree": 0, "too_close_to_tell": 3}, "mean_difference": -0.05, "mean_absolute_difference_as_percent_of_the_mean_size": 17.0, "mean_absolute_difference_in_changes_between_members_as_percent_of_their_mean_size": null}, "RPBE against r²SCAN+rVV10": {"on_each_member's_sign": {"agree": 3, "disagree": 0}, "on_each_pair's_order": {"agree": 0, "disagree": 0, "too_close_to_tell": 3}, "mean_difference": 0.183, "mean_absolute_difference_as_percent_of_the_mean_size": 62.5, "mean_absolute_difference_in_changes_between_members_as_percent_of_their_mean_size": null}}}]}